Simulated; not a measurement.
{"material": "amorphous SiO₂/largely crystalline HfO₂ with an oxide layer of Na", "family": "dipole layers between amorphous silica and largely crystalline hafnia", "design": {"dopant": "Na", "codopant": null, "share": 50}, "added_cations_1e14_per_cm2": {"Na": 7.26}, "method": "Learned potentials made this structure. NEP89 quenched the two films, and PET-MAD relaxed them, and then, with every mass set to 25 u, melted the middle of the stack at 5000 K, held it at 3200 K for 4.5 ps, cooled it to 1400 K in 9 ps and then to 100 K, and relaxed it. r²SCAN at 500 eV (PAW, Γ point, dipole correction) then relaxed it for up to 12 steps, towards 0.12 eV/Å. Atoms tagged 0 stayed where the potentials put them, and those tagged 2 moved as one body. The undoped stacks' and crystalline oxides' values were calculated beforehand in the DFT code, with the same PAW files. A threshold shift is the vacuum step of a blank, which is the same stack with a layer of HfO₂, less this stack's.", "check_against_measurements": "This method missed its check: for six elements, differences between mean shifts were 0.32 V off, where 0.25 was allowed and predicting no change gives 0.44. That supports a large change's direction, and not its size. The other quantities are unchecked. No measured shift was compared for Na.", "limits": "There is no silicon channel, gate metal or fixed charge, and the layer was put at the interface by hand. The potentials have no explicit long-range electrostatics. PET-MAD's energies favour large dipoles more than r²SCAN's do, so it probably exaggerates differences between layers. The slab's free faces can set its gap. The melt's height is fixed by an assumed volume for each oxide, which the added thickness mostly repeats.", "note": "This is one small glass. Its step scatters from glass to glass by 0.6 to 1.2 V, depending on the layer, so only the mean of many is a prediction. A state's shares are as the DFT code divides it among the atoms, and another division would give other shares.", "zero_of_the_shifts": "The blank only adds HfO₂ to HfO₂, which should shift nothing, yet its vacuum step lies 0.26 ± 0.05 V from that of the stack with no layer, for an unknown cause. So the zero of these shifts is unsure by about that much, and those from the blank were mostly more negative than the measured ones.", "threshold_shift_of_all_cells_V": {"mean": -1.595, "standard_error": 0.097, "cells": 127, "mean_from_the_stack_with_no_layer": -1.33}, "r2SCAN": {"vacuum_step_hafnia_less_silica_eV": -0.228, "slab_gap_eV": 3.283, "highest_filled_state_shares": {"Si": 0.0, "O": 0.95, "Hf": 0.05, "Na": 0.0}, "lowest_empty_state_shares": {"Si": 0.0, "O": 0.39, "Hf": 0.6, "Na": 0.0}, "threshold_shift_V": -0.932, "largest_force_left_eV_per_angstrom": 0.107, "dopants": {"Na": {"effective_coordination_number": 3.91, "oxygen_bond_angstrom": 2.344, "share_of_its_oxygens_on_Si": 0.52, "share_of_its_oxygens_on_Hf": 0.56}}, "Si_O_Si_bridges": 45, "oxygens_on_one_Si": 6, "O_O_bonds": 0}, "structure_from_the_learned_potentials": {"cell_angstrom": [10.5, 10.5, 29.0], "elements": "Si Si O O Si O Si O Si Si O O O O O O Si O O Si O O Si O O O O O Si O O O O Si O O Si Si O O Si O Si Si O O Si Si O O O O O O Si O O O O O O O Si O O Si O Si Si O O Si O O O O O O Hf O Hf O O O Hf O O O O O O O Hf O O Hf O O O Hf O Hf Hf Hf Hf O Hf O Hf Hf O Hf O O O O O Hf O O Hf Hf O O Hf Hf O O O O O O O O O Hf Hf O O O Hf O Hf Hf O Na Na Na Na Na Na O O Na Na O", "tags": "010100001110000111011110010011111110011000011100010101100011100111101110222111122111211111221222111121221221211221212112212121111211122211211112111111111111", "positions_angstrom": [[4.026, 0.804, 6.433], [7.86, 3.764, 12.253], [7.85, 9.579, 5.587], [7.566, 6.817, 10.162], [6.425, 9.243, 6.345], [7.815, 1.216, 8.801], [9.622, 6.257, 6.262], [5.628, 2.714, 9.08], [4.61, 7.831, 11.163], [2.78, 2.517, 10.964], [1.014, 5.519, 12.001], [0.784, 2.546, 5.742], [5.471, 4.987, 5.793], [0.204, 5.222, 5.562], [9.85, 6.064, 7.881], [5.14, 7.668, 9.632], [6.795, 1.903, 9.931], [1.685, 10.01, 9.89], [6.724, 6.075, 7.854], [6.24, 6.487, 9.309], [10.319, 4.372, 9.972], [3.648, 3.804, 10.581], [0.3, 4.135, 11.49], [9.876, 7.841, 5.915], [8.093, 5.905, 5.753], [4.134, 9.32, 11.533], [2.8, 4.302, 5.681], [1.184, 4.244, 7.755], [7.403, 6.867, 11.761], [6.189, 0.808, 10.842], [1.542, 6.248, 9.511], [2.281, 1.971, 9.548], [9.18, 9.452, 14.96], [4.734, 3.999, 9.366], [5.596, 5.192, 10.009], [3.598, 0.368, 7.966], [8.024, 10.09, 8.71], [1.766, 6.644, 11.069], [5.877, 7.395, 12.155], [4.524, 2.376, 6.277], [1.084, 0.961, 6.045], [5.212, 10.276, 5.961], [9.383, 9.387, 6.157], [8.564, 9.5, 11.734], [9.566, 3.713, 12.453], [3.576, 1.469, 11.896], [1.238, 4.073, 6.143], [2.177, 0.593, 8.755], [4.113, 4.438, 7.934], [7.064, 3.169, 13.466], [6.049, 7.687, 5.946], [3.327, 6.847, 11.422], [2.629, 0.649, 5.565], [8.162, 9.458, 10.192], [8.082, 0.061, 14.45], [6.734, 9.429, 7.947], [9.28, 9.691, 7.762], [1.032, 0.646, 7.633], [7.607, 3.113, 10.79], [1.404, 2.96, 11.735], [0.946, 7.993, 11.377], [10.432, 10.447, 5.464], [4.257, 4.004, 6.376], [7.711, 10.299, 12.874], [7.75, 5.431, 12.374], [1.037, 9.588, 11.313], [10.064, 10.157, 11.717], [0.467, 5.274, 8.775], [3.521, 10.447, 12.544], [8.5, 7.949, 12.293], [1.896, 10.168, 12.566], [6.55, 6.152, 6.26], [5.773, 9.776, 22.724], [8.239, 8.357, 21.382], [3.223, 9.9, 22.838], [7.547, 0.081, 19.31], [9.094, 3.047, 19.283], [0.497, 1.341, 20.81], [1.779, 2.817, 17.112], [0.246, 9.928, 22.88], [10.075, 1.353, 22.528], [5.801, 4.768, 17.203], [0.581, 8.113, 20.847], [2.134, 6.678, 19.067], [9.842, 4.691, 22.395], [2.547, 9.893, 19.151], [0.524, 6.599, 15.426], [0.573, 4.445, 17.586], [8.404, 4.974, 17.274], [0.424, 4.873, 20.674], [3.334, 6.558, 22.765], [8.263, 4.505, 21.211], [3.912, 1.228, 18.927], [0.838, 3.016, 22.674], [8.708, 6.383, 22.855], [6.994, 9.962, 21.154], [2.532, 2.92, 19.114], [5.101, 2.753, 18.714], [5.669, 4.852, 20.726], [9.468, 7.744, 16.128], [5.802, 1.301, 20.919], [0.978, 8.624, 18.563], [4.478, 8.24, 22.276], [2.168, 3.012, 21.148], [6.972, 9.892, 17.462], [2.99, 8.267, 20.862], [1.879, 9.963, 21.231], [6.748, 10.461, 15.38], [4.53, 1.053, 22.528], [9.372, 1.092, 19.134], [5.696, 8.181, 17.041], [9.9, 8.032, 22.432], [0.648, 6.443, 22.736], [4.985, 6.499, 18.792], [3.068, 4.805, 20.921], [8.191, 8.378, 17.593], [6.055, 1.744, 23.536], [1.66, 6.136, 17.027], [0.412, 1.526, 17.844], [8.925, 2.963, 23.236], [7.204, 6.332, 21.338], [9.538, 4.955, 18.848], [8.313, 0.873, 21.807], [10.273, 9.853, 19.416], [4.597, 4.94, 22.43], [4.216, 8.289, 18.547], [8.974, 1.392, 14.608], [1.097, 1.94, 15.387], [3.034, 4.599, 16.956], [3.754, 3.017, 22.599], [5.084, 10.218, 18.269], [5.552, 8.515, 20.49], [2.767, 7.977, 17.102], [5.826, 6.769, 22.712], [3.008, 1.149, 21.007], [1.961, 6.467, 21.167], [4.343, 4.6, 18.569], [3.264, 1.413, 17.052], [6.286, 4.296, 23.216], [0.5, 9.376, 16.714], [10.23, 0.66, 16.121], [7.823, 6.267, 19.364], [6.907, 6.436, 17.494], [7.115, 2.81, 22.297], [7.828, 6.826, 15.516], [4.875, 1.397, 15.554], [9.66, 5.765, 13.817], [2.718, 9.855, 15.771], [7.489, 3.746, 15.628], [7.007, 3.566, 19.079], [5.917, 1.4, 12.821], [10.394, 6.976, 17.926], [4.168, 10.438, 13.978], [5.887, 8.269, 14.646], [0.24, 1.661, 13.206], [8.547, 0.818, 17.223]]}, "structure_after_r2SCAN": {"cell_angstrom": [10.5, 10.5, 29.0], "elements": "Si Si O O Si O Si O Si Si O O O O O O Si O O Si O O Si O O O O O Si O O O O Si O O Si Si O O Si O Si Si O O Si Si O O O O O O Si O O O O O O O Si O O Si O Si Si O O Si O O O O O O Hf O Hf O O O Hf O O O O O O O Hf O O Hf O O O Hf O Hf Hf Hf Hf O Hf O Hf Hf O Hf O O O O O Hf O O Hf Hf O O Hf Hf O O O O O O O O O Hf Hf O O O Hf O Hf Hf O Na Na Na Na Na Na O O Na Na O", "tags": "010100001110000111011110010011111110011000011100010101100011100111101110222111122111211111221222111121221221211221212112212121111211122211211112111111111111", "positions_angstrom": [[4.026, 0.804, 6.433], [7.936, 3.737, 12.284], [7.85, 9.579, 5.587], [7.648, 6.76, 10.143], [6.425, 9.243, 6.345], [7.815, 1.216, 8.801], [9.622, 6.257, 6.262], [5.628, 2.714, 9.08], [4.696, 7.822, 11.171], [2.809, 2.523, 10.909], [1.095, 5.503, 11.977], [0.784, 2.546, 5.742], [5.471, 4.987, 5.793], [0.204, 5.222, 5.562], [9.85, 6.064, 7.881], [5.229, 7.678, 9.636], [6.805, 1.905, 9.943], [1.777, 9.993, 9.887], [6.724, 6.075, 7.854], [6.293, 6.477, 9.321], [10.333, 4.374, 9.973], [3.641, 3.836, 10.542], [0.352, 4.132, 11.478], [9.876, 7.841, 5.915], [8.093, 5.905, 5.753], [4.198, 9.295, 11.536], [2.8, 4.302, 5.681], [1.184, 4.244, 7.755], [7.492, 6.834, 11.742], [6.222, 0.789, 10.846], [1.556, 6.25, 9.496], [2.258, 1.997, 9.501], [9.579, 9.368, 14.916], [4.751, 4.012, 9.361], [5.63, 5.186, 10.006], [3.598, 0.368, 7.966], [8.024, 10.09, 8.71], [1.86, 6.626, 11.052], [5.978, 7.385, 12.14], [4.524, 2.376, 6.277], [1.084, 0.961, 6.045], [5.212, 10.276, 5.961], [9.383, 9.387, 6.157], [8.692, 9.468, 11.712], [9.636, 3.715, 12.451], [3.642, 1.471, 11.777], [1.238, 4.073, 6.143], [2.177, 0.593, 8.755], [4.113, 4.438, 7.934], [7.22, 3.101, 13.525], [6.049, 7.687, 5.946], [3.43, 6.798, 11.378], [2.629, 0.649, 5.565], [8.197, 9.454, 10.19], [8.454, -0.021, 14.475], [6.734, 9.429, 7.947], [9.28, 9.691, 7.762], [1.032, 0.646, 7.633], [7.618, 3.1, 10.817], [1.452, 2.957, 11.706], [1.095, 7.987, 11.421], [10.432, 10.447, 5.464], [4.257, 4.004, 6.376], [7.942, 10.264, 12.918], [7.794, 5.401, 12.382], [1.173, 9.581, 11.335], [10.184, 10.124, 11.655], [0.467, 5.274, 8.775], [3.655, 10.493, 12.511], [8.613, 7.905, 12.246], [2.022, 10.2, 12.575], [6.55, 6.152, 6.26], [6.35, 9.687, 22.732], [8.815, 8.268, 21.389], [3.8, 9.811, 22.845], [8.065, -0.023, 19.313], [9.608, 2.954, 19.3], [1.068, 1.237, 20.813], [2.248, 2.729, 17.104], [0.823, 9.839, 22.888], [10.651, 1.264, 22.535], [6.31, 4.676, 17.218], [1.156, 8.036, 20.853], [2.686, 6.616, 19.06], [10.418, 4.602, 22.402], [3.051, 9.792, 19.165], [0.995, 6.506, 15.411], [1.099, 4.372, 17.634], [8.923, 4.887, 17.304], [0.991, 4.799, 20.672], [3.911, 6.468, 22.772], [8.84, 4.416, 21.218], [4.406, 1.13, 18.91], [1.415, 2.927, 22.681], [9.284, 6.294, 22.863], [7.571, 9.872, 21.162], [3.052, 2.84, 19.109], [5.602, 2.642, 18.675], [6.248, 4.739, 20.736], [9.976, 7.679, 16.138], [6.379, 1.212, 20.926], [1.474, 8.549, 18.565], [5.054, 8.151, 22.283], [2.744, 2.923, 21.156], [7.458, 9.786, 17.497], [3.567, 8.178, 20.869], [2.456, 9.874, 21.238], [7.142, 10.349, 15.43], [5.106, 0.964, 22.536], [9.88, 0.997, 19.153], [6.201, 8.055, 17.089], [10.477, 7.943, 22.44], [1.224, 6.354, 22.744], [5.495, 6.382, 18.834], [3.645, 4.716, 20.928], [8.697, 8.28, 17.599], [6.632, 1.655, 23.544], [2.158, 6.058, 17.006], [0.881, 1.449, 17.822], [9.502, 2.874, 23.244], [7.78, 6.243, 21.345], [10.062, 4.858, 18.883], [8.89, 0.784, 21.814], [10.769, 9.763, 19.416], [5.174, 4.852, 22.437], [4.704, 8.161, 18.578], [9.334, 1.316, 14.625], [1.514, 1.904, 15.377], [3.532, 4.509, 16.941], [4.331, 2.928, 22.606], [5.57, 10.114, 18.282], [6.119, 8.424, 20.495], [3.26, 7.898, 17.086], [6.403, 6.68, 22.719], [3.584, 1.06, 21.014], [2.538, 6.378, 21.174], [4.833, 4.495, 18.558], [3.72, 1.309, 17.048], [6.863, 4.207, 23.223], [0.954, 9.306, 16.688], [10.67, 0.589, 16.107], [8.381, 6.202, 19.382], [7.433, 6.336, 17.547], [7.692, 2.721, 22.304], [8.336, 6.734, 15.51], [5.335, 1.374, 15.567], [9.885, 5.864, 13.793], [3.185, 9.815, 15.816], [7.903, 3.753, 15.632], [7.51, 3.443, 19.069], [6.168, 1.274, 12.887], [10.916, 6.901, 17.912], [4.383, 10.56, 13.903], [6.441, 8.049, 14.778], [0.539, 1.7, 13.281], [9.02, 0.715, 17.237]]}, "run_times": ["melt and quench of 2 cells with the learned potential PET-MAD, 64 runs (156 atoms): 2,113 to 5,849 s each on 4 vCPUs (AMD EPYC, Intel Xeon).", "r²SCAN relaxation, 127 runs (156 atoms): 108 to 734 s each on 16 vCPUs (AMD EPYC, Intel Xeon).", "HSE06 single point, 4 runs (156 atoms): 373 to 751 s each on 16 vCPUs (AMD EPYC, Intel Xeon)."]}